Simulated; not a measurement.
{"formula": "Ca3AsN", "space_group": "Pnma", "property": "self-trapping of a carrier as a small polaron", "of": {"carrier": "electron"}, "method": {"name": "r²SCAN supercell at one k-point, searched from several distortions in PBEsol, with the carrier's self-interaction avoided by taking its energy from an orbital of the distorted, neutral cell and its forces from a run with a twentieth of it", "program": "VASP 6.6.1, with our DFT code for the permittivities", "known_error": "In 34 cases in oxides and halides, of which only three were free holes, it agreed with measurement on whether a carrier traps itself."}, "notes": ["A starting distortion around a single atom was calculated for Ca, and for no other element.", "The remaining notes are on the crystal's structure and ground state.", "The gap in r²SCAN is typically 20 to 30% too narrow, by our tests."], "values": {"trapping_energy_eV": 0.0}, "structure": {"cell": {"a": 6.699, "b": 9.502, "c": 6.701}, "sites": [["Ca", "4c", 0.0062, 0.25, 0.0396], ["Ca", "8d", 0.2186, 0.0204, 0.7186], ["As", "4c", 0.4834, 0.25, -0.0019], ["N", "4a", 0, 0, 0]], "relaxed_in": "r²SCAN", "starting_structure": "a measured one from the Crystallography Open Database"}, "ground_state": {"method": "r²SCAN", "program": "our DFT code", "energy_above_hull_meV_per_atom": 0, "magnetic_order": "none"}, "notes_on_the_results": {"notes": ["The supercell has 60 atoms, and its images lie 9.5 Å apart. In that cell, at one mean-value k-point, away from Γ, VASP relaxed three starting distortions with PBEsol, in which none bound the electron, and then the likeliest of them with r²SCAN. In r²SCAN, at that k-point, the undistorted cell's lowest empty orbital is 93% on Ca and 7% on As, counting only what lies within spheres about the atoms, which would miss much of it if it is s-like.", "No self-trapped electron was found. From the likeliest starting structure it spread too far to count as localised in both functionals, even when the forces that it exerts on the atoms were artificially increased. So the trapping energy is given as 0. A large polaron, wider than the cell, isn't ruled out."]}, "run_times": {"this_property": ["Our DFT code, r²SCAN single point (20 atoms, 24 k-points): 12 s on 4 vCPUs (Intel Xeon).", "Our DFT code, r²SCAN DFPT Γ-point phonons, permittivity and Born charges with their ground state (20 atoms, 72 k-points, further k-points of its own for the field's response): 3.4 min on 16 vCPUs (AMD EPYC)."]}}